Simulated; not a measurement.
{"formula": "GdBrF2", "space_group": "R-3m", "property": "Mössbauer parameters", "of": {"nucleus": "155Gd"}, "method": {"name": "r²SCAN+rVV10", "program": "dft", "known_error": "In our tests its isomer shifts missed 17 measured ones by 0.02 mm/s on average, of a range of 0.7."}, "notes": ["The parameters are for atoms at rest. Velocities are for the γ ray of 86.5 keV. The coupling is eQVzz, for the ground level's tabulated quadrupole moment Q of +1270 mb (Stone, IAEA, INDC(NDS)-0833, 2021).", "The isomer shift is against a source in SmPd₃, from the density at the nucleus by a straight line that is fitted to the measured shifts of 17 sites. Thirteen of those sites are in closely related silicides, and none is in an oxide. In our tests on three metals, Vzz was 0.4 to 1.6 times the measured one.", "Spin–orbit coupling is left out, which can move the gradients at and beside Gd. In our tests it moved some heavy elements' by next to nothing, and Bi's in Bi₂Se₃ by over half.", "The gradients are those of the magnetic state, whose order, uneven filling of the orbitals or slight distortion can give a site a gradient or an asymmetry that the structure's symmetry forbids.", "The remaining notes are on the crystal's structure and ground state.", "The gap of a halide in r²SCAN+rVV10 is typically 25 to 35% too narrow, by our tests.", "r²SCAN+rVV10 can choose the wrong magnetic order, or give one to a crystal that really has none."], "caution": "The crystal's structure or ground state is in some doubt; see the notes after the results.", "structure": {"cell": {"a": 3.989, "c": 31.385}, "sites": [["Gd", "6c", 0, 0, 0.1125], ["Br", "6c", 0, 0, 0.2833], ["F", "6c", 0, 0, 0.1856], ["F", "6c", 0, 0, 0.4511]], "relaxed_in": "r²SCAN+rVV10", "starting_structure": "a calculated one, made by putting other elements into a structure from the Materials Project or the Crystallography Open Database and relaxing it with the learned potential PET-OMat"}, "values": {"sites": {"Gd": {"isomer_shift_mm_per_s": 0.63, "quadrupole_coupling_mm_per_s": 2.64, "Vzz_1e21_V_per_m2": 6.0, "asymmetry": 0, "Vzz_axis": "along c (towards a neighbouring F)"}}}, "ground_state": {"method": "r²SCAN+rVV10", "program": "dft", "energy_above_hull_meV_per_atom": 0, "magnetic_order": "ferromagnetic", "kind_of_order_is_decided_in_this_method": false}, "notes_on_the_results": {"notes": ["No hyperfine field is given, since in our tests at Eu and Gd its contact part was 3 to 8 times the whole measured field.", "The remaining notes are on the crystal's structure and ground state.", "The magnetic order is undecided, since the lowest states are too close to rank with confidence."]}, "run_times": {"this_property": ["r²SCAN+rVV10 single point with electric field gradients (8 atoms, 338 k-points, spin-polarised): 80 s on 4 vCPUs (Intel Xeon)."]}}